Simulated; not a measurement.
{"formula": "Sc5Bi", "space_group": "Cmmm", "property": "optical response and colour of a metal", "method": {"name": "r²SCAN", "program": "dft", "known_error": "In our tests on 21 metals, its reflectance near 633 nm missed the measured one by 4 percentage points in the median, but by 19 to 28 in copper, TiN and AuAl₂, and in an earlier test by 38 in VN."}, "notes": ["The spectrum is that of independent particles, without local fields or spin–orbit coupling. The free electrons' damping isn't calculated, but taken as 0.1 eV. The transitions between bands are smeared by 0.1 eV, and their lifetimes, which would smooth peaks and dips, are left out.", "A reflectance is a flat surface's at normal incidence, and the colour is that of its mirror reflection in daylight. They and ε are means over polarisations. The film is free-standing and has that mean ε, and the sunlight is AM1.5G. The sphere is far smaller than the wavelength, and a value for a range is a mean over photon energy. The dip is the lowest clear local minimum from 390 to 750 nm, and its place is only rough.", "These are the figures of the magnetic order that is given, and can change much with that order. The plasma energy and colour can be far off if the moments are false.", "The lowest plasmon is taken as the first energy at which ε₁ rises through zero with an ε₂ under 2, or under 5 if that zero is sharp. The strongest peak of energy loss can lie far higher. Over 8 eV ε₁ often grazes zero, so the plasmon can be many eV wide, and another zero could have counted. Its energy hasn't been tested against measurement.", "The remaining notes are on the crystal's structure and ground state.", "r²SCAN can give a metal moments that are too large, or that the real one lacks, and can choose the wrong order."], "values": {"unscreened_plasma_energy_of_free_electrons_eV": 2.26, "least_unscreened_plasma_energy_over_polarisations_eV": 2.07, "polarisation_of_plasmon_and_onset": "along a", "lowest_plasmon_eV": 13.61, "interband_onset_eV": null, "reflectance_percent": {"450 nm": 42, "550 nm": 43, "633 nm": 46, "650 nm": 46}, "permittivity_at_633_nm": {"ε1": 1.3, "ε2": 14}, "dip_in_reflectance": {"wavelength_nm": 500, "reflectance_percent": 41}, "interband_ε2": {"0.5 eV": 54, "0.75 eV": 46, "1 eV": 31, "1.25 eV": 21, "1.5 eV": 16, "2 eV": 13, "3 eV": 13, "5 eV": 7.1}, "colour_CIELAB": {"L*": 72, "a*": 2, "b*": 2, "C*": 3}, "sunlight_absorbed_by_an_opaque_piece_percent": 49, "daylight_through_a_10_nm_film_percent": 35, "width_of_hyperbolic_range_eV": 0.0, "absorption_of_a_small_sphere_in_water_um2_per_um3": {"400 to 700 nm": 17, "700 to 1350 nm": 7.2}, "mean_interband_ε2_from_800_to_2500_nm": 32}, "structure": {"cell": {"a": 4.495, "b": 14.646, "c": 4.439}, "sites": [["Sc", "2a", 0, 0, 0], ["Sc", "4i", 0, 0.3306, 0], ["Sc", "4j", 0, 0.1673, 0.5], ["Bi", "2c", 0.5, 0, 0.5]], "relaxed_in": "r²SCAN", "starting_structure": "a calculated one from the Alexandria database"}, "ground_state": {"method": "r²SCAN", "program": "dft", "energy_above_hull_meV_per_atom": 76, "magnetic_order": "ferromagnetic"}, "notes_on_the_results": {"notes": ["The free electrons' plasma energy is 2.26 eV (2.4 along a, 2.1 along b and 2.3 along c). The plasmon is given for light polarised along a, where the crystal conducts best. That polarisation's ε₁ first rises through zero at 0.36 eV, but with an ε₂ of 76 that is too damped to count as a plasmon. The lowest zero that is sharp, or has little loss, is the plasmon at 13.61 eV.", "For light polarised along a, the ε₂ of the transitions between bands is already over 1 at 0.3 eV, the lowest energy that is looked at, so no onset is given. A clear window, in which it stays under 1 just above the plasmon, is looked for only where the plasmon lies under 5 eV.", "At 633 nm, by axis, ε is 2.7 + 13i along a, −0.29 + 14i along b and 1.4 + 14i along c. Depending on the polarisation, it reflects 44% along a, 48% along b and 46% along c, a contrast of 4 points.", "The absorption of a small sphere of it in water has no strong, clear peak between 0.5 and 5 eV, but rises to 72 μm² per μm³ by 5 eV. The sphere's plasmon needs ε₁ near −3.5 and a small ε₂.", "From 1.18 eV to 2.09 eV, ε₁ is negative for one polarisation and positive for another, and that is the widest of several such stretches. But to count as hyperbolic it has to be larger in size than ε₂ in both, and no such range is 0.05 eV wide. Within that stretch it comes nearest at 1.50 eV, where ε is −0.78 + 15i along a, −4.1 + 18i along b and 3.9 + 17i along c."]}, "run_times": {"this_property": ["r²SCAN single point with independent-particle optics (6 atoms, 648 k-points, 324-point k-mesh for the optics, 105 bands, k·p interpolation between the k-points, spin-polarised): 42 s on 16 vCPUs (AMD EPYC)."]}}